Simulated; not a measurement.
{"what": "Decomposition of NHCHCHNH in the gas", "formula": "C2H4N2", "about": "The first step by which one uncharged molecule falls into two, in the gas, which competes with atomic layer deposition. Routes of several steps, chains of radicals, reactions between molecules and those on surfaces weren't searched, and any of them can be far faster. The molecule is a precursor, a co-reactant or a possible by-product of a cycle that deposits a conductor, and may never have been made. Formulas show which atoms are joined, and no multiple bonds.", "method": {"program": "The DFT code, in Gaussian basis sets, with all electrons and scalar relativity (X2C), but for the values that are marked as in plane waves.", "search": "The learned potential OrbMol-v2 searched each species' shapes, conformers and spins. It also ranked the breaking of every bond outside a ring, and the usual eliminations, in which an atom or group moves through a ring of up to six to another that then leaves. It sought the saddles of up to six with low products. DFT followed the loss of each ligand from a metal, and what the potential found likeliest of the rest. Retro-ene steps, those that break two bonds of a ring, and most within one alkyl group weren't searched.", "structures": "The lowest few forms of each low spin, and the saddles, were relaxed in PBE0-D3(BJ), which also gave the harmonic vibrations. That used x2c-TZVPPall on C and H, and the energies' basis on other atoms.", "energies": "Single points on those structures, each with a search for lower electronic states, in x2c-TZVPPall (quadruple zeta from K on) with added diffuse functions, and with no counterpoise correction. Open shells are unrestricted, and so is a singlet where that lowers it. Each species has the spin that is lowest in ωB97M-V, which is the main method, and a saddle has the molecule's. ωB97M(2) is a double hybrid, which can fail badly for a partly filled d shell.", "CCSD(T)": "On restricted Hartree–Fock orbitals, in x2c-TZVPPall, plus MP2's change on going to x2c-QZVPPall with added diffuse functions. Hf to Hg instead have cc-pwCVTZ-PP and cc-pwCVQZ-PP, with core potentials. The valence is correlated, with any shells just under it. It isn't extrapolated to a complete basis.", "plane_waves": "Four functionals that are used on metals' surfaces are shown for comparison, and enter no rate. They are PAW single points on the same structures and spins, with 10 Å or more between periodic images, and cutoffs centred on 510 or 570 eV. RPBE has no dispersion, and optB88-vdW is close kin to rev-vdW-DF2, so their agreement shows little.", "thermal_terms": "An ideal gas of rigid rotors with unscaled harmonic vibrations, in one conformer. The entropy of modes under about 100 cm⁻¹ is damped by Grimme's formula. All the methods share these terms, and the spin–orbit shift.", "charges_and_bond_orders": "Intrinsic charges come from the DFT code's own form of intrinsic atomic orbitals, and bond orders are Wiberg–Mayer indices in similar orbitals.", "rates": "A channel with a saddle has transition-state theory's rate, with no tunnelling. One without is a rough ceiling, as no path was calculated: the equilibrium constant, times the rate at which its products would rejoin at every collision of hard spheres 5 Å across. That ceiling and kT/h cap every channel. A barrier to rejoining, a change of spin or the need to line up can make the real rate lower by powers of ten. Each is then slowed to 100 Pa of N2 by Lindemann and Hinshelwood's formula, with strong collisions and harmonic states. They're forward rates alone, and an error of 10 kJ/mol changes one 8-fold at 300 °C. The shared entropies' error can be tenfold too, and isn't in the spread."}, "check_against_measurements": "On 36 measured main-group bond enthalpies (nearly all to H, halogens or alkyls, and none of them to Ga or In), ωB97M-V is off by a mean of 10 kJ/mol (3.1%), and passes the marks that were set beforehand. A check on 9 measured activation energies (of β-hydride elimination from alkyls of B, Al and Ga, and of the decay of SiH4, Si2H6 and GeH4) missed its marks, as only 5 gave a saddle in PBE0. With ωB97M-V added for such saddles, 9 of the same cases give one, and ωB97M-V is off by a mean of 10 kJ/mol (6.3%), and most on Si2H6, whose saddle lies under its products. Its changes between like molecules are 83% off, and too few are clear for a verdict. Against 5 measured rates of silanes' and aluminium alkyls' eliminations at high pressure, the rates were off by a mean factor of 18.1 in ωB97M-V, 19.8 in PBE0-D3(BJ) and 86.0 in r²SCAN-D4. As free-energy barriers, in ωB97M-V, 8 differences between them of over 0.2 eV (0.68 on average) were 29% off, and 100% had the right sign. So ωB97M-V missed our pass mark (tenfold, with differences under 50% off and 85% right in sign). No transition metal's rate was checked, nor the slowing at low pressure.", "searched": {"starts_of_the_molecule": 40, "channels_ranked_by_the_learned_potential": 5, "saddles_sought": 1, "saddles_that_it_found": 1}, "doubts": ["A molecule with a ring or a multiple bond often falls apart fastest by a shift of hydrogen, a retro-ene step or its ring's opening, which the total lacks."], "channels": [{"reaction": "NHCHCHNH → NHCHCHN + H", "how": "a covalent bond breaks", "products_less_the_molecule": {"enthalpy_at_298_K_kJ_per_mol": {"ωB97M-V": 382.0, "PBE0-D3(BJ)": 369.4, "r²SCAN-D4": 362.9, "ωB97M(2)": 384.3, "CCSD(T)": 382.0}, "agreement": "They agree on its sign, and span 21 kJ/mol, or 6% of ωB97M-V's.", "the_same_in_plane_waves": {"rev-vdW-DF2": 380.8, "r²SCAN+rVV10": 362.8, "optB88-vdW": 374.7, "RPBE": 356.3}, "PBE0-D3(BJ)_entropy_at_298_K_and_1_bar_J_per_mol_K": 126}, "ceiling_on_the_forward_rate_at_300_°C": {"log10_per_s_in_100_Pa_of_N2": {"ωB97M-V": -17.6, "PBE0-D3(BJ)": -16.5, "r²SCAN-D4": -15.9, "ωB97M(2)": -17.8, "CCSD(T)": -17.6}, "in_ωB97M-V": {"at_high_pressure": {"log10_per_s": -17.6, "Arrhenius_energy_kJ_per_mol": 384, "log10_of_the_prefactor_per_s": 17.5}, "log10_of_the_share_of_10_Pa_of_this_reactant_that_this_step_alone_would_split_at_equilibrium": -12.0}}}, {"reaction": "NHCHCHNH → NHCHCNH + H", "how": "a covalent bond breaks", "products_less_the_molecule": {"enthalpy_at_298_K_kJ_per_mol": {"ωB97M-V": 395.3, "PBE0-D3(BJ)": 373.1, "r²SCAN-D4": 362.9, "ωB97M(2)": 402.8, "CCSD(T)": 407.0}, "agreement": "They agree on its sign, and span 44 kJ/mol, or 11% of ωB97M-V's.", "the_same_in_plane_waves": {"rev-vdW-DF2": 372.9, "r²SCAN+rVV10": 363.3, "optB88-vdW": 371.0, "RPBE": 351.1}, "PBE0-D3(BJ)_entropy_at_298_K_and_1_bar_J_per_mol_K": 133}, "ceiling_on_the_forward_rate_at_300_°C": {"log10_per_s_in_100_Pa_of_N2": {"ωB97M-V": -18.5, "PBE0-D3(BJ)": -16.5, "r²SCAN-D4": -15.6, "ωB97M(2)": -19.1, "CCSD(T)": -19.5}, "in_ωB97M-V": {"at_high_pressure": {"log10_per_s": -18.4, "Arrhenius_energy_kJ_per_mol": 399, "log10_of_the_prefactor_per_s": 18.0}, "log10_of_the_share_of_10_Pa_of_this_reactant_that_this_step_alone_would_split_at_equilibrium": -12.4}}}, {"reaction": "NHCHCHNH → NHCHCN + H2", "how": "H moves from C to H through a ring of 4 atoms, and the bond between that H and N breaks", "products_less_the_molecule": {"enthalpy_at_298_K_kJ_per_mol": {"ωB97M-V": 76.0, "PBE0-D3(BJ)": 92.8, "r²SCAN-D4": 78.8, "ωB97M(2)": 67.3, "CCSD(T)": 65.9}, "agreement": "They agree on its sign, and span 27 kJ/mol, or 35% of ωB97M-V's.", "the_same_in_plane_waves": {"rev-vdW-DF2": 69.2, "r²SCAN+rVV10": 80.0, "optB88-vdW": 63.5, "RPBE": 58.0}, "PBE0-D3(BJ)_entropy_at_298_K_and_1_bar_J_per_mol_K": 130}, "saddle": {"notes": "It's the lowest of 32 tries with the learned potential, refined in PBE0-D3(BJ). It was followed downhill to both sides in PBE0-D3(BJ).", "over_the_molecule": {"enthalpy_at_298_K_kJ_per_mol": {"ωB97M-V": 403.9, "PBE0-D3(BJ)": 391.0, "r²SCAN-D4": 378.3, "ωB97M(2)": 404.4, "CCSD(T)": 401.5}, "agreement": "They agree on its sign, and span 26 kJ/mol, or 6% of ωB97M-V's.", "the_same_in_plane_waves": {"rev-vdW-DF2": 365.3, "r²SCAN+rVV10": 378.1, "optB88-vdW": 371.3, "RPBE": 362.8}, "PBE0-D3(BJ)_entropy_at_298_K_and_1_bar_J_per_mol_K": 10}, "in_PBE0-D3(BJ)": {"imaginary_wavenumber_cm⁻¹": 2192, "breaking": [{"bond": "C–H", "length_Å": 1.512, "PBE0_order": 0.31}, {"bond": "N–H", "length_Å": 1.412, "PBE0_order": 0.17}], "forming": [{"bond": "H–H", "length_Å": 1.11, "PBE0_order": 0.2}], "atoms_Å": "N 0.000 0.000 0.000; H 0.299 0.009 -0.984; C -1.250 -0.104 0.066; H -1.769 -0.132 1.024; C -2.164 -0.201 -1.097; H -1.126 -0.132 -2.194; N -3.324 -0.304 -1.447; H -2.224 -0.226 -2.328"}}, "forward_rate_at_300_°C": {"log10_per_s_in_100_Pa_of_N2": {"ωB97M-V": -23.2, "PBE0-D3(BJ)": -22.0, "r²SCAN-D4": -20.8, "ωB97M(2)": -23.2, "CCSD(T)": -23.0}, "in_ωB97M-V": {"at_high_pressure": {"log10_per_s": -23.2, "Arrhenius_energy_kJ_per_mol": 410, "log10_of_the_prefactor_per_s": 14.2}, "log10_of_the_share_of_10_Pa_of_this_reactant_that_this_step_alone_would_split_at_equilibrium": 0.0}}}], "these_channels_together": {"conditions": "10 Pa of the vapour in 100 Pa of N2. In ωB97M-V at 300 °C the fastest is NHCHCHNH → NHCHCHN + H, which has only a ceiling. It's for single molecules, with no oligomer counted.", "fastest_of_them_at_300_°C": {"ωB97M-V": "NHCHCHNH → NHCHCHN + H", "PBE0-D3(BJ)": "NHCHCHNH → NHCHCHN + H", "r²SCAN-D4": "NHCHCHNH → NHCHCNH + H", "ωB97M(2)": "NHCHCHNH → NHCHCHN + H", "CCSD(T)": "NHCHCHNH → NHCHCHN + H"}, "log10_of_the_ceiling_on_the_forward_rate_per_s": {"100 °C": {"ωB97M-V": -36.3, "PBE0-D3(BJ)": -34.3, "r²SCAN-D4": -33.1, "ωB97M(2)": -36.6, "CCSD(T)": -36.3}, "200 °C": {"ωB97M-V": -24.9, "PBE0-D3(BJ)": -23.3, "r²SCAN-D4": -22.4, "ωB97M(2)": -25.2, "CCSD(T)": -25.0}, "300 °C": {"ωB97M-V": -17.6, "PBE0-D3(BJ)": -16.2, "r²SCAN-D4": -15.5, "ωB97M(2)": -17.8, "CCSD(T)": -17.6}, "400 °C": {"ωB97M-V": -12.4, "PBE0-D3(BJ)": -11.3, "r²SCAN-D4": -10.7, "ωB97M(2)": -12.6, "CCSD(T)": -12.5}}, "spread_across_methods_in_powers_of_ten": {"100 °C": 3.5, "200 °C": 2.8, "300 °C": 2.3, "400 °C": 1.9}, "°C_at_which_the_ceiling_on_the_forward_rate_reaches_0.01_per_s": {"ωB97M-V": 800, "PBE0-D3(BJ)": 760, "r²SCAN-D4": 740, "ωB97M(2)": "over 800", "CCSD(T)": "over 800"}, "°C_at_which_NHCHCHNH → NHCHCHN + H_alone_would_split_1%_of_10_Pa_of_its_reactant_at_equilibrium": {"ωB97M-V": "over 800", "PBE0-D3(BJ)": "over 800", "r²SCAN-D4": "over 800", "ωB97M(2)": "over 800", "CCSD(T)": "over 800"}}, "species": [{"species": "NHCHCHNH", "spin_in_ωB97M-V": "singlet", "in_PBE0-D3(BJ)": {"bond_lengths_Å": {"N–H": [1.02], "C–N": [1.27], "C–H": [1.09], "C–C": [1.47]}, "dipole_moment_D": 0.0, "highest_filled_level_eV": -8.0, "orbital_gap_eV": 6.14, "zero_point_energy_kJ_per_mol": 166.3, "entropy_at_298_K_J_per_mol_K": 271, "atoms_Å": "N 0.000 0.000 0.000; H 0.294 -0.080 0.971; C -1.184 -0.421 -0.156; H -1.823 -0.822 0.638; C -1.794 -0.390 -1.493; H -1.156 0.011 -2.286; N -2.978 -0.811 -1.648; H -3.273 -0.731 -2.620"}}, {"species": "H", "spin_in_ωB97M-V": "doublet"}, {"species": "NHCHCHN", "spin_in_ωB97M-V": "doublet", "in_PBE0-D3(BJ)": {"bond_lengths_Å": {"C–N": [1.25, 1.26], "C–H": [1.09, 1.1], "C–C": [1.48], "N–H": [1.02]}, "atoms_Å": "N 0.000 0.000 0.000; C 0.352 -1.042 -0.583; H 0.713 -1.912 -0.019; C 0.317 -1.196 -2.055; H -0.043 -0.328 -2.614; N 0.692 -2.290 -2.565; H 0.619 -2.265 -3.580"}}, {"species": "NHCHCNH", "spin_in_ωB97M-V": "doublet", "in_PBE0-D3(BJ)": {"bond_lengths_Å": {"N–H": [1.02], "C–N": [1.21, 1.32], "C–C": [1.36], "C–H": [1.09]}, "atoms_Å": "N 0.000 0.000 0.000; H 0.906 0.143 0.444; C -0.058 -0.274 -1.178; C -0.376 -0.614 -2.456; H -0.505 0.218 -3.147; N -0.496 -1.844 -2.924; H -0.343 -2.521 -2.177"}}, {"species": "H2", "spin_in_ωB97M-V": "singlet", "in_PBE0-D3(BJ)": {"bond_lengths_Å": {"H–H": [0.74]}, "atoms_Å": "H 0.000 0.000 0.000; H -0.017 0.678 -0.309"}}, {"species": "NHCHCN", "spin_in_ωB97M-V": "singlet", "in_PBE0-D3(BJ)": {"bond_lengths_Å": {"C–N": [1.15, 1.26], "C–C": [1.44], "C–H": [1.09], "N–H": [1.02]}, "atoms_Å": "N 0.000 0.000 0.000; C 0.157 -1.139 0.047; C 0.354 -2.567 0.098; H 0.331 -3.011 1.092; N 0.547 -3.304 -0.910; H 0.545 -2.763 -1.775"}}], "relaxed_again_in_plane_waves": {"method": "From the same search, relaxed in rev-vdW-DF2 with the spin held, and with vibrations by finite differences. Its entropy is harmonic, at 1 bar, with softer modes raised to 50 cm⁻¹.", "species": [{"species": "NHCHCHNH", "in_rev-vdW-DF2": {"spin": "singlet", "entropy_at_298_K_J_per_mol_K": 272, "wavenumbers_cm⁻¹_(imaginary_as_negative)": "170 339 577 630 894 974 1067 1094 1140 1239 1328 1377 1622 1643 2946 2949 3342 3343"}}]}, "run_times": ["search over shapes, conformers and spins, with the learned potential OrbMol-v2, 5 runs (2 to 8 atoms): 13 to 27 s each on 4 vCPUs (AMD EPYC).", "rev-vdW-DF2 relaxations and vibrations in plane waves, in the DFT code (8 atoms): 414 s on 8 vCPUs (AMD EPYC).", "single points in four functionals in plane waves, in the DFT code, 8 runs (1 to 8 atoms): 44 to 133 s each on 8 vCPUs (AMD EPYC).", "PBE0-D3(BJ) relaxations and vibrations, in the DFT code, 6 runs (1 to 8 atoms): 3 to 108 s each on 4 vCPUs (AMD EPYC).", "single points in four functionals, with PBE0's charges and bond orders, in the DFT code, 7 runs (1 to 8 atoms): 4 to 36 s each on 4 vCPUs (AMD EPYC).", "survey of the ways to fall apart, with the learned potential OrbMol-v2 (8 atoms): 30 s on 4 vCPUs (AMD EPYC).", "CCSD(T) in a triple-zeta basis, and MP2 in a quadruple-zeta one, in the DFT code, 5 runs (6 to 8 atoms): 10 to 48 s each on 8 vCPUs (AMD EPYC).", "CCSD(T) in a triple-zeta basis, and MP2 in a quadruple-zeta one, in the DFT code, 2 runs (1 to 2 atoms): 2 to 3 s each on 4 vCPUs (AMD EPYC).", "search for a saddle point, with the learned potential OrbMol-v2 (8 atoms): 91 s on 4 vCPUs (AMD EPYC).", "PBE0-D3(BJ) saddle search and vibrations, in the DFT code (8 atoms): 71 s on 4 vCPUs (AMD EPYC)."]}